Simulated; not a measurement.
{"formula": "PrRhGe3", "space_group": "I4mm", "property": "optical response and colour of a metal", "method": {"name": "r²SCAN", "program": "our DFT code", "known_error": "In our tests on 21 metals, its reflectance near 633 nm missed the measured one by 4 percentage points in the median, but by 19 to 28 in copper, TiN and AuAl₂, and in an earlier test by 38 in VN."}, "notes": ["The spectrum is that of independent particles, without local fields or spin–orbit coupling. The free electrons' damping isn't calculated, but taken as 0.1 eV. The transitions between bands are smeared by 0.1 eV, and their lifetimes, which would smooth peaks and dips, are left out.", "A reflectance is a flat surface's at normal incidence, and the colour is that of its mirror reflection in daylight. They and ε are means over polarisations. The film is free-standing and has that mean ε, and the sunlight is AM1.5G. The sphere is far smaller than the wavelength, and a value for a range is a mean over photon energy.", "The 4f electrons of Pr are held in the core, so every transition from or to them is missing.", "The lowest plasmon is taken as the first energy at which ε₁ rises through zero with an ε₂ under 2, or under 5 if that zero is sharp. The strongest peak of energy loss can lie far higher. Over 8 eV ε₁ often grazes zero, so the plasmon can be many eV wide, and another zero could have counted. Its energy hasn't been tested against measurement.", "The remaining notes are on the crystal's structure and ground state.", "Pr is calculated as trivalent, with its 4f electrons held in the core, so their moment and levels are left out. Its PAW file is pslibrary's, regenerated with an added f projector that was set by agreement with VASP."], "structure": {"cell": {"a": 4.418, "c": 10.046}, "sites": [["Pr", "2a", 0, 0, 0], ["Rh", "2a", 0, 0, 0.3404], ["Ge", "2a", 0, 0, 0.579], ["Ge", "4b", 0, 0.5, 0.2377]], "relaxed_in": "r²SCAN", "starting_structure": "a calculated one from the Materials Project"}, "values": {"unscreened_plasma_energy_of_free_electrons_eV": 4.14, "least_unscreened_plasma_energy_over_polarisations_eV": 4.04, "polarisation_of_plasmon_and_onset": "none, as they are those of the mean ε", "lowest_plasmon_eV": 15.83, "interband_onset_eV": null, "reflectance_percent": {"450 nm": 53, "550 nm": 55, "633 nm": 60, "650 nm": 61}, "permittivity_at_633_nm": {"ε1": -2.1, "ε2": 27}, "interband_ε2": {"0.5 eV": 31, "0.75 eV": 29, "1 eV": 31, "1.25 eV": 26, "1.5 eV": 29, "2 eV": 25, "3 eV": 20, "5 eV": 9.8}, "plasmonic_quality_−ε1/ε2_at_633_nm": 0.08, "colour_CIELAB": {"L*": 79, "a*": 3, "b*": 2, "C*": 4}, "sunlight_absorbed_by_an_opaque_piece_percent": 43, "daylight_through_a_10_nm_film_percent": 21, "width_of_hyperbolic_range_eV": 0.0, "absorption_of_a_small_sphere_in_water_um2_per_um3": {"400 to 700 nm": 12, "700 to 1350 nm": 4.0}, "mean_interband_ε2_from_800_to_2500_nm": 29}, "ground_state": {"method": "r²SCAN", "program": "our DFT code", "energy_above_hull_meV_per_atom": 0, "magnetic_order_without_4f_moments": "none"}, "notes_on_the_results": {"notes": ["The free electrons' plasma energy is 4.14 eV (4.2 across c and 4.0 along c). The mean ε₁ first rises through zero at 0.73 eV, but with an ε₂ of 32 that is too damped to count as a plasmon. The lowest zero that is sharp, or has little loss, is the plasmon at 15.83 eV.", "Up to 8 eV, the mean ε₂ of the transitions between bands has a local peak of 36 at 1.7 eV. It is already over 1 at 0.3 eV, the lowest energy that is looked at, so no onset is given. A clear window, in which it stays under 1 just above the plasmon, is looked for only where the plasmon lies under 5 eV.", "At 633 nm, by axis, ε is −7.6 + 28i across c and 9.1 + 24i along c. Depending on the polarisation, it reflects 64% across c and 52% along c, a contrast of 12 points.", "The absorption of a small sphere of it in water has no strong, clear peak between 0.5 and 5 eV, but rises to 52 μm² per μm³ by 5 eV. The sphere's plasmon needs ε₁ near −3.5 and a small ε₂.", "From 1.72 eV to 2.53 eV, ε₁ is negative for one polarisation and positive for another, and that is the widest of several such stretches. But to count as hyperbolic it has to be larger in size than ε₂ in both, and no such range is 0.05 eV wide. Within that stretch it comes nearest at 2.04 eV, where ε is −7.1 + 25i across c and 8.1 + 22i along c."]}, "run_times": {"this_property": ["Our DFT code, r²SCAN single point with independent-particle optics (5 atoms, 600 k-points, 39 empty bands): 4.8 min on 4 vCPUs (AMD EPYC)."]}}